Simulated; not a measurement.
{"formula": "Ca4IrIn", "space_group": "P-1", "property": "Mössbauer parameters", "of": {"nucleus": "193Ir"}, "method": {"name": "r²SCAN", "program": "dft", "known_error": "These runs use's own PAW data, which differ from the ground state's."}, "notes": ["Spin–orbit coupling is left out, which can move the gradients at and beside Ir and In. In our tests it moved some heavy elements' by next to nothing, and Bi's in Bi₂Se₃ by over half."], "caution": "The crystal's structure or ground state is in some doubt; see the notes after the results.", "structure": {"cell": {"a": 6.08, "b": 7.997, "c": 8.482, "alpha": 113.41, "beta": 102.84, "gamma": 98.42}, "sites": [["Ca", "2i", 0.0415, 0.2761, 0.4617], ["Ca", "2i", 0.1406, 0.2003, 0.8377], ["Ca", "2i", 0.362, 0.6243, 0.2712], ["Ca", "2i", 0.4236, 0.0737, 0.218], ["Ir", "2i", 0.285, 0.0023, 0.4986], ["In", "2i", 0.2244, 0.6446, 0.8741]], "relaxed_in": "r²SCAN", "starting_structure": "a guess, made by putting other elements into another crystal's structure, and relaxing or resizing it with learned potentials"}, "values": {"sites": {"Ir": {"isomer_shift_mm_per_s": 1.83, "quadrupole_splitting_mm_per_s": -4.17, "Vzz_1e21_V_per_m2": -27.0, "asymmetry": 0.09, "Vzz_axis": "along a (towards a neighbouring Ir)"}}}, "ground_state": {"method": "r²SCAN", "program": "dft", "energy_above_hull_meV_per_atom": 0, "magnetic_order": "none"}, "notes_on_the_results": {"notes": ["The parameters are for atoms at rest. Velocities are for the γ ray of 73 keV. The splitting has the sign of eQVzz, for the ground level's tabulated quadrupole moment Q of +751 mb (Stone, IAEA, INDC(NDS)-0833, 2021).", "By Löwdin's projections in the DFT code, Ir's d orbitals hold 8.31 electrons, and dxy + dx²−y² − (dxz + dyz)/2 − dz² is +0.18, with z along the axis of Vzz. These counts move charge from anions to cations, so they compare only between sites with like neighbours, and to about 0.03 electron. A positive imbalance makes Vzz more positive, but uneven p orbitals, which aren't counted, often outweigh it.", "The isomer shift is against Ir metal, from the density at the nucleus by a straight line that is fitted to the measured shifts of 7 sites. So few sites make the known error itself unsure, and five of them are complex ions, which we calculated in salts of our own choice.", "The remaining notes are on the crystal's structure and ground state.", "Learned potentials relaxed some other structures of this formula and put them higher, and DFT didn't calculate them, so one may still be lower."]}, "run_times": {"this_property": ["r²SCAN single point with electric field gradients (12 atoms, 588 k-points): 49 s on 16 vCPUs (Intel Xeon).", "r²SCAN single point with electric field gradients on a coarser k-mesh as a check (12 atoms, 288 k-points): 2.7 min on 4 vCPUs (Intel Xeon).", "r²SCAN single point (12 atoms, 288 k-points): 37 s on 16 vCPUs (AMD EPYC).", "Together these used 34 vCPU-minutes."]}}